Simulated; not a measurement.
{"formula": "YAsO4", "space_group": "I4_1/amd", "property": "band gap under pressure", "method": {"name": "r²SCAN, from cells of slightly less and more volume with the shape and atoms relaxed, at 0 K", "program": "dft", "known_error": "In our tests of r²SCAN on nine mostly stiff crystals without moments, the gap's dE/d ln V was on average 1.0 eV from the measured one and its dE/dP 7 meV per GPa, though a soft crystal's error per GPa can be many times that."}, "notes": ["The remaining notes are on the crystal's structure and ground state.", "The gap in r²SCAN is typically 20 to 30% too narrow, by our tests."], "structure": {"origin_choice": 2, "cell": {"a": 7.067, "c": 6.297}, "sites": [["Y", "4a", 0, 0.75, 0.125], ["As", "4b", 0, 0.25, 0.375], ["O", "16h", 0, 0.0686, 0.2008]], "relaxed_in": "r²SCAN", "starting_structure": "a calculated one from the Materials Project"}, "values": {"gap_slope_with_pressure_meV_per_GPa": 40.9, "gap_slope_with_log_volume_eV": -5.59, "least_direct_gap_slope_with_log_volume_eV": -5.59, "hydrostatic_bulk_modulus_GPa": 137}, "measured": ["The measured bulk modulus is 142 GPa, at room temperature, by x-ray diffraction under pressure, on a powder of a natural crystal (Errandonea et al., arXiv:1201.5249, 2012).", "A bulk modulus that is fitted to volumes under pressure depends on how fast the fit lets it rise with pressure, and can be off by several per cent. At room temperature it also tends to lie below its value at 0 K.", "Measured: bulk modulus 142 GPa (zircon, powder, 300 K, high-pressure XRD)."], "ground_state": {"method": "r²SCAN", "program": "dft", "energy_above_hull_meV_per_atom": 0, "band_gap_eV": 4.87, "magnetic_order": "none"}, "notes_on_the_results": {"notes": ["With 2% less and more volume (steps of 0.02 in ln V), and the shape and atoms relaxed, the pressure changes by +2.90 and −2.57 GPa, which is a bulk modulus of 137 GPa. Each 1% of volume changes a by 0.41% and c by 0.18%.", "The r²SCAN gap changes by +115 meV when squeezed and by −109 meV when stretched, so dE/d ln V is −5.59 eV and dE/dP is 40.9 meV per GPa.", "The gap stays direct, so the least direct gap has nearly the same slope."]}, "run_times": {"this_property": ["r²SCAN relaxation in a fixed cell, 5 runs (12 atoms, 256 k-points): from 5 s (1 step) to 8 s (3 steps) on 16 vCPUs (AMD EPYC), summing to 34 s.", "r²SCAN single point with band energies, 3 runs (12 atoms, 4×4×4 k-mesh, bands at 38 k-points): 8 to 10 s each on 4 vCPUs (AMD EPYC), summing to 26 s.", "Together these used 11 vCPU-minutes."]}}